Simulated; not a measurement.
{"step": "Rh(CH2CHCH2)(CO)2* → Rh(CO)2* + CH2CHCH2*", "face": "MnP-type RhSi(011)", "about": "Part of a network of reactions for the thermal atomic layer deposition of RhSi on itself. The slab was cut from the crystal at rev-vdW-DF2's lattice (a = 5.570, b = 3.107, c = 6.393 Å), and is 7.0 Å thick, with its lowest 50% of atoms held and Si outermost. In rev-vdW-DF2 it had the lowest surface energy of 38 endings of 9 low-index faces that aren't polar, each in its smallest cell, at chemical potentials midway between those of the film's equilibria with its two neighbouring solids. In rev-vdW-DF2's tests of this slab with Cl, CO and an adatom, a finer k-mesh than the energies' moved an energy of adsorption by up to 0.02 eV (1.2%), and more held layers by 0.05 eV (3.8%), where the percentages are of those energies' mean size. The film is taken to be this form of the crystal, though it may grow in another, or be amorphous.", "method": "Plane-wave PAW DFT in our DFT code. rev-vdW-DF2 made the structures and vibrations, from starts that learned potentials proposed, and r²SCAN+rVV10, optB88-vdW and RPBE are single points on those structures. optB88-vdW is close kin to rev-vdW-DF2, so their agreement shows little, and RPBE has no dispersion, so it binds large fragments too weakly. A star marks what is adsorbed. Each fragment is alone in its cell on a clean face, where a film that grows is crowded and rough. Energies are electronic, with no zero-point energy unless they say so. The slab is Rh48Si48, with its lowest 48 atoms held, in a cell of 1.58 nm² by 25 Å, with a dipole correction. Its k-mesh is 2×2 shifted for structures and 2×2 shifted for energies, which are extrapolated from a Gaussian smearing of 0.2 eV. Each energy had a search for lower electronic states. rev-vdW-DF2's also tested for a magnet, and the other methods have spin only where it found one. Wavenumbers are with the slab held still, so by the reduced mass the stretch of a bond to one of its atoms is too low, by up to about half where that atom is much the lighter. Reactants and products are each at their lowest found, and apart, from runs that aren't among those timed here. For a metal complex that any cycle doses, a whole silane, H2, O2, O3 and N2O, that is only among the forms in which it lands from the gas. Free molecules and solids were relaxed in rev-vdW-DF2 too, in cells and meshes of their own, and each method has one cutoff for them and the slab. Atoms count as bonded within 1.22 times the sum of their covalent radii plus 0.1 Å, and hollows of different stacking aren't told apart.", "search": "The learned potential PET-MAD began 32 scans, and refined the lowest, which it also tried at 24 other places. Another learned potential climbed from 32 copies of the lowest tops. DFT tried 3 of the lowest paths, and a lower one may exist. Moves between sites and conformers are taken to be faster than the step. One calculator jumped between all these structures, which is the likely cause of any warning on its trajectory's energy.", "known_errors": ["Against 15 barriers of small molecules on Ru, Rh, Ir and NiAl, derived from measurements (three are those of functionals that match molecular beams, one of them RPBE), the mean absolute error was 0.41 eV (46% of the mean size) in rev-vdW-DF2, 0.50 (55%) in r²SCAN+rVV10, 0.35 (39%) in optB88-vdW and 0.16 (18%) in RPBE. On average rev-vdW-DF2 put the 7 from the gas 0.56 eV (77%) too low, the 5 splittings on the surface 0.29 eV (31%) too low and the 3 recombinations 0.28 eV (22%) too high. In rev-vdW-DF2, 29 differences between them of over 0.2 eV (0.87 on average) were 58% off, and 86% had the right sign. So rev-vdW-DF2 missed our pass mark (0.2 eV and 25%, with differences under 50% off and 85% right in sign). RPBE met it. Trends between faces are barely tested. No measured case had a halogen, a precursor or a large ligand, or was on Mo or a silicide.", "In all 26 whole reactions that were checked against tabulated enthalpies (of metal halides, carbonyls and RuO₄), all four methods put the way from the gaseous precursor to the film too far uphill, by a mean 1.6 to 1.9 eV a molecule (47% to 57% of the mean size). Their spread doesn't show this error, and how it's shared among the steps is unknown.", "A random 162 steps were searched again on PET-MAD alone, about three times as hard and from another seed. In rev-vdW-DF2 its top was over 0.1 eV lower (about 14% of a typical barrier) in 24, and that much higher in 11. Only 10 of the lower ones were converged saddles that lead to the products, and those were at most 0.5 eV lower.", "As a test of the program alone, VASP made r²SCAN+rVV10 single points on the same structures for 1099 steps of smaller fragments without spin. Its barriers differed from our DFT code's by a mean 0.004 eV (0.6% of their mean size), and by at most 0.03."], "outcome": "The top is a saddle that was converged on DFT's forces, with a negative curvature along its mode. DFT relaxations from its two sides gave the structures before and after it. Those could stop at 0.05 eV/Å, so either may be a shelf and no true minimum.", "top_above_the_reactants_eV": {"rev-vdW-DF2": 0.15, "r²SCAN+rVV10": 0.16, "optB88-vdW": 0.06, "RPBE": -0.15, "range": "0.31 eV, 238% of their mean size (0.10 eV without RPBE)"}, "top_above_the_free_molecule_eV": {"rev-vdW-DF2": -2.68, "r²SCAN+rVV10": -2.99, "optB88-vdW": -2.68, "RPBE": -1.18, "range": "1.81 eV, 76% of their mean size (0.31 eV without RPBE)", "signs": "agree"}, "reaction_energy_eV": {"rev-vdW-DF2": -0.45, "r²SCAN+rVV10": -0.45, "optB88-vdW": -0.54, "RPBE": -0.83, "range": "0.38 eV, 67% of their mean size (0.09 eV without RPBE)", "signs": "agree"}, "rates": {"about": "By transition-state theory, at kT/h over the highest in free energy of the top and the two sides, with no tunnelling, diffusion or count of equivalent paths. Where two fragments meet, a constant is per site, and is to be multiplied by both coverages. The adsorbate's atoms vibrate harmonically on a rigid slab, with imaginary modes and those under 50 cm⁻¹ raised to that, which understates the entropy of what is loosely bound.", "°C": [200, 300, 400], "forward": {"rev-vdW-DF2_zero_point_change_to_the_top_eV": -0.03, "rev-vdW-DF2_prefactor_over_the_top_at_300_°C_per_s": "3.2e+13", "log10_rate_constant_per_s": {"rev-vdW-DF2": [12.2, 12.5, 12.7], "r²SCAN+rVV10": [12.0, 12.3, 12.5], "optB88-vdW": [13.0, 13.1, 13.1], "RPBE": [13.0, 13.1, 13.1], "range": [1.0, 0.8, 0.6], "range_without_RPBE": [1.0, 0.8, 0.6]}}, "backward": {"rev-vdW-DF2_zero_point_change_to_the_top_eV": 0.01, "rev-vdW-DF2_prefactor_over_the_top_at_300_°C_per_s": "1.2e+12", "log10_rate_constant_per_s": {"rev-vdW-DF2": [5.6, 6.7, 7.5], "r²SCAN+rVV10": [5.4, 6.6, 7.4], "optB88-vdW": [5.5, 6.6, 7.3], "RPBE": [2.4, 4.0, 5.2], "range": [3.2, 2.7, 2.3], "range_without_RPBE": [0.2, 0.1, 0.2]}}, "from_the_gas": {"about": "Of an ideal gas that is trapped at every collision, and then either leaves or takes this step, on 15 sites a nm².", "collisions_per_site_and_s_at_10_Pa": [5700.0, 5200.0, 4800.0], "log10_chance_per_collision": {"rev-vdW-DF2": [0.0, 0.0, 0.0], "r²SCAN+rVV10": [0.0, 0.0, 0.0], "optB88-vdW": [0.0, 0.0, 0.0], "RPBE": [0.0, 0.0, 0.0], "range": [0.0, 0.0, 0.0], "range_without_RPBE": [0.0, 0.0, 0.0]}}}, "in_rev-vdW-DF2": {"apart": {"Rh(CH2CHCH2)(CO)2*": "Rh to 4 Rh and 2 Si; C to 1 Si; C to 1 Rh (×2)", "Rh(CO)2*": "Rh to 4 Rh and 2 Si", "CH2CHCH2*": "C to 1 Si (×2)"}, "along_the_path": {"before": {"eV_against_the_top_on_the_structures_mesh": -0.01, "parting_Rh1–C7_Å": 2.4, "bonded": "Rh to 3 Rh and 2 Si; C to 1 Si; C to 1 Rh"}, "top": {"eV_against_the_top_on_the_structures_mesh": 0.0, "parting_Rh1–C7_Å": 2.67, "bonded": "Rh to 3 Rh and 2 Si; C to 1 Si; C to 1 Rh"}, "after": {"eV_against_the_top_on_the_structures_mesh": -0.52, "parting_Rh1–C7_Å": 4.56, "bonded": "Rh to 4 Rh and 2 Si; C to 1 Si (×2); C to 1 Rh"}}, "at_the_top": {"bonds_to_the_slab_Å": {"Rh1–Si(s)": [2.35, 2.72], "Rh1–Rh(s)": [2.79, 3.01, 3.03], "C2–Si(s)": [1.94], "C12–Rh(s)": [2.09]}, "own_bonds_Å": {"C2–C5": 1.48, "C5–C7": 1.36, "Rh1–C10": 1.87, "C10–O11": 1.16, "Rh1–C12": 2.0, "C12–O13": 1.18}, "bader_charge_e": -0.96, "bader_charges_e": {"Rh1": 0.04, "C2": -0.59, "C5": -0.02, "C7": -0.09, "C10": 0.95, "O11": -1.11, "C12": 0.8, "O13": -1.12}, "work_function_eV": {"clean": 4.84, "with_it": 4.82}, "d_band_centre_of_the_bonded_atoms_when_clean_eV": -2.07, "largest_move_of_a_slab_atom_Å": 0.29, "wavenumbers_cm-1": "40i 52 64 80 90 112 120 122 145 169 205 271 350 393 398 418 445 468 477 513 714 718 870 915 968 1003 1070 1169 1280 1383 1409 1540 1776 1982 2951 3013 3057 3061 3150", "structure_Å": "Rh1 0.00 0.00 1.27; C2 -3.35 1.86 2.21; H3 -4.31 1.34 2.35; H4 -3.45 2.90 2.54; C5 -2.25 1.17 2.92; H6 -1.54 1.81 3.46; C7 -2.05 -0.18 2.97; H8 -2.74 -0.88 2.50; H9 -1.36 -0.61 3.70; C10 0.97 -0.55 2.77; O11 1.60 -0.81 3.70; C12 0.22 1.98 1.41; O13 0.65 2.77 2.18; Si(s) -0.18 -0.08 -1.45; Rh(s) 1.91 1.08 -0.82; Rh(s) -0.74 2.08 -0.45; Rh(s) -0.39 -2.35 -0.58; Si(s) 1.65 -1.19 0.09; Si(s) -3.06 1.86 0.29"}}, "notes": ["In RPBE the top lies below the reactants or the products, so the barrier is only the rise to the higher of those."], "run_times": ["a search for a fragment's poses with the learned potential PET-MAD (109 atoms): 1,769 s on 16 vCPUs (AMD EPYC).", "a search for a step's saddles with the learned potential PET-MAD (109 atoms): 1,988 s on 16 vCPUs (AMD EPYC).", "rev-vdW-DF2 search for a saddle and its ends in our DFT code, with the learned potential PET-MAD choosing the steps (109 atoms): 2,393 s on 16 vCPUs (AMD EPYC).", "rev-vdW-DF2 relaxation of a slab in our DFT code (96 atoms): 34 s on 16 vCPUs (AMD EPYC).", "rev-vdW-DF2 single point on a slab in our DFT code, with a search for lower electronic states, 3 runs (96 to 109 atoms): 30 to 341 s each on 16 vCPUs (AMD EPYC).", "r²SCAN+rVV10 single point on a slab in our DFT code, with a search for lower electronic states, 2 runs (96 to 109 atoms): 138 to 200 s each on 16 vCPUs (AMD EPYC).", "optB88-vdW single point on a slab in our DFT code, with a search for lower electronic states, 2 runs (96 to 109 atoms): 26 to 66 s each on 16 vCPUs (AMD EPYC).", "RPBE single point on a slab in our DFT code, with a search for lower electronic states, 2 runs (96 to 109 atoms): 19 to 120 s each on 16 vCPUs (AMD EPYC, Intel Xeon).", "searches for saddles and their ends with a learned potential, and not DFT (109 atoms): 35 s on one shared H100.", "rev-vdW-DF2 force constants of an adsorbate by finite differences in our DFT code, 3 runs (109 atoms): 508 to 995 s each on 16 vCPUs (AMD EPYC)."]}